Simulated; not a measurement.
{"formula": "ZrNb4Ru5", "space_group": "P4/mmm", "property": "orbital make-up of the electronic states", "method": {"name": "r²SCAN, with Löwdin's projections of the states", "program": "our DFT code", "known_error": "In our tests on 61 crystals, our DFT code and VASP agreed within 0.05 eV on a centre and 1 point on a share nine times in ten, but another choice of orbitals often changes a share by 10 to 60% of itself, and typically moves a centre by 0.1 eV, or by 0.3 for an early metal's d and 0.7 for a metal's p."}, "notes": ["Our DFT code projects the states on free atoms' orbitals, made orthogonal by Löwdin's method, and our own script averages over energy, so counts and shares are approximate.", "A shell's centre is the mean energy of the middle 80% of its filled states, over all its element's atoms, and its marks are the means around their 10% and 90% points. Its count includes its share of the bonds, so a formally empty shell has one too.", "Energies are from the Fermi level, and states are counted down to −12 eV, or −17 for Zr 4d and Nb 4d. A shell may have gaps between its marks, so its centre is a mean and needn't be a level. Weight in a distant band can pull a mark far out, and the centre too.", "Densities of states are of both spins, and are converged to about 5%, except beside narrow peaks and in dips. Those at the Fermi level are averaged over about 0.1 eV, so beside a steep edge they take in its tail.", "The rest of the states lies in shells that aren't named, such as most elements' outer s, or in no orbital, as between the atoms. Most metals' empty p shells aren't projected on, so their neighbours' counts and shares take in part of that weight."], "caution": "The crystal's structure or ground state is in some doubt; see the notes after the results.", "structure": {"cell": {"a": 3.212, "c": 15.607}, "sites": [["Zr", "1a", 0, 0, 0], ["Nb", "2g", 0, 0, 0.2051], ["Nb", "2g", 0, 0, 0.4016], ["Ru", "1d", 0.5, 0.5, 0.5], ["Ru", "2h", 0.5, 0.5, 0.1062], ["Ru", "2h", 0.5, 0.5, 0.3042]], "relaxed_in": "r²SCAN", "starting_structure": "a calculated one from the Alexandria database"}, "values": {"filled_shells": {"Zr 4d": {"electrons_per_atom": 2.9, "centre_eV": -3.26, "lower_mark_eV": -5.0, "upper_mark_eV": -1.2}, "Nb 4d": {"electrons_per_atom": 4.0, "centre_eV": -3.41, "lower_mark_eV": -5.3, "upper_mark_eV": -0.7}, "Ru 4d": {"electrons_per_atom": 7.3, "centre_eV": -3.39, "lower_mark_eV": -5.0, "upper_mark_eV": -1.6}}, "states_at_the_fermi_level_per_eV_per_atom": 1.02, "mean_states_per_eV_per_atom_in_ranges_from_the_fermi_level": {"−1.5 to 0 eV": 0.43, "−0.3 to 0 eV": 0.79, "0 to 0.3 eV": 1.32, "0 to 1.5 eV": 1.5}, "shares_at_the_fermi_level_percent": {"Nb 4d": 49, "Ru 4d": 40, "Zr 4d": 4, "the rest": 6}, "states_at_the_fermi_level_per_eV_per_atom_of_its_element": {"Zr 4d": 0.45, "Nb 4d": 1.26, "Ru 4d": 0.82}}, "ground_state": {"method": "r²SCAN", "program": "our DFT code", "energy_above_hull_meV_per_atom": 82, "magnetic_order": "ferromagnetic", "kind_of_order_is_decided_in_this_method": false}, "notes_on_the_results": {"notes": ["Within 1.5 eV of the Fermi level the density of states, per eV and atom and averaged over about 0.1 eV, is highest (1.72) at +0.55 eV. Within 1.5 eV of the Fermi level it is lowest (0.28) at −0.90 eV.", "The remaining notes are on the crystal's structure and ground state.", "The magnetic order is undecided, since the lowest states are too close to rank with confidence. DFT often gives a metal weak moments that the real one lacks, so this one's may not be real.", "The ground state leaves out spin–orbit coupling, which is strong on Ru, and can change or remove the moments, and with them the order and any gap."]}, "run_times": {"this_property": ["Our DFT code, r²SCAN single point with density of states (10 atoms, 363 k-points, 2,000-point k-mesh for the density of states, spin-polarised): 40 s on 16 vCPUs (AMD EPYC)."]}}